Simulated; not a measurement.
{"formula": "Fe10Si", "space_group": "C2/m", "property": "relaxed structure and formation energy", "method": {"name": "r²SCAN", "program": "dft", "known_error": "On magnetic metals in our tests, it missed measured formation enthalpies by 0.08 eV per atom and volumes by 2% on average. Its competing phases and elements may have used one too. Put on one zero, their energies agreed within 0.13 meV per atom in nine of ten, but about one magnetic run in fifty ended in another state."}, "notes": ["A learned potential took the relaxation's first steps, and DFT finished it. No distortion of lower symmetry was looked for, except any that an order of spins or orbitals brings, so the crystal may be unstable against one.", "The hull is built from a list of measured and predicted phases of these elements, in the same method. Most of those were relaxed by a learned potential and then loosely by DFT, which in a few left the potential's cell as it was.", "In our tests the cohesive energies of 22 transition metals missed by 0.4 eV per atom on average, and a compound carries its elements' errors in proportion.", "The states at the Fermi level are averaged over about 0.1 eV.", "A label such as Fe1 counts that element's sites, in the structure's order.", "The formation energy is relative to ferromagnetic bcc Fe and diamond Si.", "Our list of phases has no other structure of this formula, so none was compared.", "r²SCAN puts the magnetic metals Cr, Fe and Co too low in energy beside many of their compounds, so one that has been made can seem unstable, most of all where that element is among its competing phases. In our tests, the formation energies of CoSb, Co₂P, Zr₂Co, HfCo₂, FeGe, FeSi and Cr₃Si lay about 0.1 to 0.2 eV per atom above measured ones, but those of Pt's alloys with Cr or Fe (CrPt₃, FePt, FePt₃ and Fe₃Pt) lay about as far below.", "r²SCAN can give a metal moments that are too large, or that the real one lacks, and can choose the wrong order."], "structure": {"cell": {"a": 11.746, "b": 4.028, "c": 6.206, "beta": 120.16}, "sites": [["Fe", "4i", 0.0908, 0, 0.456], ["Fe", "4i", 0.1811, 0, 0.9074], ["Fe", "4i", 0.2705, 0, 0.3599], ["Fe", "4i", 0.3629, 0, 0.8165], ["Fe", "4i", 0.4556, 0, 0.2696], ["Si", "2a", 0, 0, 0]], "relaxed_in": "r²SCAN", "before_relaxation": {"source": "a guess, made by putting other elements into another crystal's structure, and relaxing or resizing it with learned potentials", "space_group": "C2/m", "cell": {"a": 11.75, "b": 4.022, "c": 6.216, "beta": 120.09}, "sites": [["Fe", "4i", 0.0905, 0, 0.4562], ["Fe", "4i", 0.1824, 0, 0.9079], ["Fe", "4i", 0.271, 0, 0.3613], ["Fe", "4i", 0.3626, 0, 0.8162], ["Fe", "4i", 0.4552, 0, 0.2693], ["Si", "2a", 0, 0, 0]]}}, "values": {"formation_energy_eV_per_atom": -0.097, "energy_above_hull_meV_per_atom": 0, "cohesive_energy_eV_per_atom": 4.76, "band_gap_eV": 0.0, "states_at_fermi_level_per_eV_per_atom": 0.46, "unenhanced_sommerfeld_coefficient_mJ_per_K2_per_mol_of_atoms": 1.1, "density_g_per_cm3": 7.67, "volume_Å3_per_atom": 11.54, "magnetic_order": "ferromagnetic", "kind_of_order_is_decided_in_this_method": true, "net_moment_μB_per_formula_unit": 25.18, "dimensions_of_bonding": 3, "is_polar": false, "nearest_neighbours_Å": {"Fe–Fe": 2.44, "Fe–Si": 2.47}, "neighbours": {"Fe1": "13 Fe (7 at 2.45 to 2.48 and 6 at 2.83 to 2.86 Å) and 1 Si at 2.47 Å", "Fe2": "13 Fe (7 at 2.45 to 2.48 and 6 at 2.84 to 2.86 Å) and 1 Si at 2.47 Å", "Fe3": "13 Fe (8 at 2.45 to 2.50 and 5 at 2.84 to 2.86 Å) and 1 Si at 2.82 Å", "Fe4": "12 Fe (6 at 2.44 to 2.47 and 6 at 2.83 to 2.86 Å) and 2 Si at 2.47 Å", "Fe5": "12 Fe (8 at 2.44 to 2.50 and 4 at 2.86 Å) and 2 Si at 2.83 Å", "Si": "14 Fe (8 at 2.47, 2 at 2.82 and 4 at 2.83 Å)"}, "lowest_mixture_of_other_formulas": [{"formula": "Fe13Si", "space_group": "P2/m", "share_of_atoms": 0.509, "formation_energy_eV_per_atom": -0.077, "structure_is_from": "our own calculations"}, {"formula": "Fe8Si", "space_group": "C2/m", "share_of_atoms": 0.491, "formation_energy_eV_per_atom": -0.115, "structure_is_from": "our own calculations"}], "energy_above_that_mixture_meV_per_atom": -1}, "notes_on_the_results": {"notes": ["The relaxed crystal is itself among the listed phases, one built by analogy with a form of Fe₈Al₂Si."]}, "run_times": {"relaxation_and_ground_state": ["The learned potential PET-OMat, first guess at the structure, which DFT may not use (11 atoms): 8 s on 4 vCPUs (AMD EPYC).", "r²SCAN single point, 2 runs (11 atoms): 12 s (80 k-points, spin-polarised) and 12 s (270 k-points, light settings) on 4 vCPUs (AMD EPYC).", "r²SCAN single point, 50 runs (spin-polarised): from 7 s (11 atoms, 270 k-points, light settings) to 74 s (22 atoms, 384 k-points) on 16 vCPUs (AMD EPYC), summing to 12 min.", "r²SCAN relaxation, 5 runs (spin-polarised): from 23 s (11 atoms, 405 k-points, 4 steps) to 83 s (11 atoms, 288 k-points, 20 steps) on 16 vCPUs (AMD EPYC), summing to 3.9 min.", "r²SCAN single point (11 atoms, 270 k-points, spin-polarised, light settings): 75 s on 16 vCPUs (AMD EPYC).", "r²SCAN single point with band energies, 2 runs (11 atoms, 672 k-points, spin-polarised): 34 s (bands at 272 k-points) and 35 s (bands at 271 k-points) on 16 vCPUs (AMD EPYC).", "Together these used 4.9 vCPU-hours."]}}